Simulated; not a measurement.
{"formula": "Mg2B25", "space_group": "P-4n2", "property": "vacancy", "of": {"defect": "Mg vacancy", "site": ["Mg", "2c", 0, 0.5, 0.25], "charge": 0}, "method": {"name": "r²SCAN supercell, relaxed in a fixed cell", "program": "dft", "known_error": "In 25 pure metals the vacancy's energy was 0.3 eV from the measured one on average and up to 1.1 eV off; no alloy or metallic compound was checked, and of magnetic compounds only two oxides, whose O vacancies were 0.3 and 0.9 eV too high."}, "notes": ["It is in a ferromagnetic supercell of 108 atoms that repeats every 10.1 Å.", "In the compound the chemical potential of Mg is at most its element's, and wherever it is lower, the vacancy costs less by as much.", "An element's sites are numbered in the order in which the structure lists them."], "caution": "The crystal's structure or ground state is in some doubt; see the notes after the results.", "values": {"formation_energy_with_its_atom_put_in_its_element_eV": 2.11, "the_same_with_no_atom_moved_eV": 3.09, "element_as": "hcp Mg (space group P6_3/mmc)", "change_of_net_moment_muB": -1.7}, "structure": {"cell": {"a": 9.063, "c": 5.051}, "sites": [["Mg", "2a", 0, 0, 0], ["Mg", "2c", 0, 0.5, 0.25], ["B", "2b", 0, 0, 0.5], ["B", "8i", 0.0773, 0.2407, 0.9149], ["B", "8i", 0.0807, 0.3264, 0.5983], ["B", "8i", 0.0921, 0.7694, 0.0878], ["B", "8i", 0.0997, 0.6921, 0.4154], ["B", "8i", 0.1211, 0.1343, 0.619], ["B", "8i", 0.2371, 0.2527, 0.4156]], "relaxed_in": "r²SCAN", "starting_structure": "a guess, made by putting other elements into another crystal's structure, and relaxing or resizing it with learned potentials"}, "ground_state": {"method": "r²SCAN", "program": "dft", "energy_above_hull_meV_per_atom": 0, "magnetic_order": "ferromagnetic", "kind_of_order_is_decided_in_this_method": false}, "notes_on_the_results": {"notes": ["Of the sites that DFT relaxed, the cheapest is Mg2.", "Relaxing moves the nearest atoms: 8 B by 0.04 to 0.19 Å inwards.", "A learned potential (PET-OMat) gave DFT its first guesses, and found no other low minimum by pushing the atoms around this vacancy. Also relaxed: Mg1, 0.10 eV higher (its largest move is B's 0.08 Å).", "The remaining notes are on the crystal's structure and ground state.", "The magnetic order is undecided, since a rougher run with opposed spins, which are slight within the atomic spheres, ended near or below parallel spins and wasn't followed up. DFT often gives a metal weak moments that the real one lacks, so this one's may not be real."]}, "run_times": {"this_property": ["The learned potential PET-OMat, relaxations of a supercell with a vacancy (107 atoms, 2 defect positions): 57 s on 16 vCPUs (AMD EPYC).", "r²SCAN relaxation in a fixed cell, 3 runs (3×3×3 k-mesh, spin-polarised, 5 steps): from 36 s (107 atoms) to 80 s (108 atoms) on 16 vCPUs, summing to 2.9 min.", "r²SCAN single point, 6 runs (spin-polarised): from 18 s (54 atoms, 54 k-points) to 2.7 min (107 atoms, 192 k-points) on 16 vCPUs (AMD EPYC), summing to 7.4 min.", "Together these used 3.0 vCPU-hours.", "Its runs, timed or not, include those on the perfect crystal, but not any shared ones behind its element's energy."]}}